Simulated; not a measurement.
{"formula": "V7Fe6", "space_group": "R-3m", "property": "relaxed structure and formation energy", "method": {"name": "r²SCAN", "program": "dft", "known_error": "On magnetic metals in our tests, it missed measured formation enthalpies by 0.08 eV per atom and volumes by 2% on average. Its competing phases and elements may have used any of our builds. Put on one zero, their energies agreed within 0.13 meV per atom in nine of ten, but about one magnetic run in fifty ended in another state."}, "notes": ["A learned potential took the relaxation's first steps, and DFT finished it. No distortion of lower symmetry was looked for, except any that an order of spins or orbitals brings, so the crystal may be unstable against one.", "The hull is built from a list of measured and predicted phases of these elements, in the same method. Most of those were relaxed by a learned potential and then loosely by DFT, which in a few left the potential's cell as it was.", "In our tests the cohesive energies of 22 transition metals missed by 0.4 eV per atom on average, and a compound carries its elements' errors in proportion.", "The states at the Fermi level are averaged over about 0.1 eV.", "A label such as V1 counts that element's sites, in the structure's order.", "The formation energy is relative to bcc V and ferromagnetic bcc Fe.", "Our list of phases has no other structure of this formula, so none was compared.", "r²SCAN puts the magnetic metals Cr, Fe and Co too low in energy beside many of their compounds, so one that has been made can seem unstable, most of all where that element is among its competing phases. In our tests, the formation energies of CoSb, Co₂P, Zr₂Co, HfCo₂, FeGe, FeSi and Cr₃Si lay about 0.1 to 0.2 eV per atom above measured ones, but those of Pt's alloys with Cr or Fe (CrPt₃, FePt, FePt₃ and Fe₃Pt) lay about as far below.", "r²SCAN can give a metal moments that are too large, or that the real one lacks, and can choose the wrong order."], "caution": "Some of these results are doubtful; see the notes after them.", "structure": {"cell": {"a": 4.685, "c": 25.287}, "sites": [["V", "3a", 0, 0, 0], ["V", "6c", 0, 0, 0.1665], ["V", "6c", 0, 0, 0.3508], ["V", "6c", 0, 0, 0.4547], ["Fe", "18h", 0.1637, 0.8363, 0.7443]], "relaxed_in": "r²SCAN", "before_relaxation": {"source": "a guess, made by putting other elements into another crystal's structure, and relaxing or resizing it with learned potentials", "space_group": "R-3m", "cell": {"a": 4.673, "c": 25.495}, "sites": [["V", "3a", 0, 0, 0], ["V", "6c", 0, 0, 0.1666], ["V", "6c", 0, 0, 0.3492], ["V", "6c", 0, 0, 0.4542], ["Fe", "18h", 0.1644, 0.8356, 0.7442]]}}, "values": {"formation_energy_eV_per_atom": 0.001, "energy_above_hull_meV_per_atom": 107, "cohesive_energy_eV_per_atom": 4.67, "band_gap_eV": 0.0, "states_at_fermi_level_per_eV_per_atom": 0.85, "unenhanced_sommerfeld_coefficient_mJ_per_K2_per_mol_of_atoms": 2.0, "density_g_per_cm3": 7.17, "volume_Å3_per_atom": 12.32, "magnetic_order": "ferrimagnetic", "kind_of_order_is_decided_in_this_method": false, "net_moment_μB_per_formula_unit": 8.83, "dimensions_of_bonding": 3, "is_polar": false, "nearest_neighbours_Å": {"V–V": 2.29, "Fe–Fe": 2.3, "V–Fe": 2.4}, "neighbours": {"V1": "6 Fe at 2.40 Å and 6 V at 2.74 Å [icosahedron]", "V2": "6 Fe (3 at 2.62 and 3 at 2.64 Å) and 9 V (3 at 2.70 and 6 at 2.94 Å)", "V3": "7 V (1 at 2.63, 3 at 2.74 and 3 at 2.85 Å) and 9 Fe (3 at 2.75 and 6 at 2.79 Å)", "V4": "8 V (1 at 2.29, 1 at 2.63 and 6 at 2.94 Å) and 6 Fe at 2.59 Å", "Fe": "4 Fe (2 at 2.30 and 2 at 2.38 Å) and 8 V at 2.40 to 2.79 Å [icosahedron]"}, "lowest_mixture_of_other_formulas": [{"formula": "VFe2", "space_group": "I4/mmm", "share_of_atoms": 0.508, "formation_energy_eV_per_atom": -0.127, "structure_is_by_analogy": true}, {"formula": "V3Fe", "space_group": "P4/mmm", "share_of_atoms": 0.492, "formation_energy_eV_per_atom": -0.085, "structure_is_by_analogy": true}], "energy_above_that_mixture_meV_per_atom": 107}, "notes_on_the_results": {"notes": ["The relaxed crystal is itself among the listed phases, one built by analogy with a form of Ta₇Fe₆.", "The magnetic order is undecided, since the lowest states are too close to rank with confidence."]}, "run_times": {"relaxation_and_ground_state": ["The learned potential PET-OMat, first guess at the structure, which DFT may not use (13 atoms): 7 s on 4 vCPUs (AMD EPYC).", "r²SCAN single point, 2 runs (13 atoms, spin-polarised): 38 s (64 k-points) and 85 s (196 k-points, light settings) on 4 vCPUs.", "r²SCAN relaxation, 3 runs (13 atoms, 256 k-points, spin-polarised, 7 steps): 31 s to 4.0 min each on 16 vCPUs, summing to 5.1 min.", "r²SCAN single point, 49 runs (13 atoms, light settings): from 11 s (242 k-points) to 52 s (242 k-points, spin-polarised) on 4 vCPUs, summing to 30 min.", "r²SCAN single point, 31 runs (spin-polarised): from 9 s (26 atoms, 121 k-points, light settings) to 5.2 min (13 atoms, 242 k-points, light settings) on 16 vCPUs, summing to 25 min.", "r²SCAN single point with band energies (13 atoms, 578 k-points, bands at 154 k-points, spin-polarised): 28 s on 16 vCPUs (AMD EPYC).", "Together these used 10 vCPU-hours."]}}